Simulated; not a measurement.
{"formula": "Na2Zn2O3", "space_group": "P4_32_12", "property": "vacancy", "of": {"defect": "O vacancy", "site": ["O", "8b", 0.0122, 0.7419, 0.594], "charge": 0}, "method": {"name": "r²SCAN supercell, relaxed in a fixed cell", "program": "dft", "known_error": "In 25 pure metals the vacancy's energy was 0.3 eV from the measured one on average and up to 1.1 eV off, and O's in twelve oxides 0.8 eV and up to 1.9; no alloy or metallic compound was checked, and of magnetic compounds only two oxides, whose O vacancies were 0.3 and 0.9 eV too high."}, "notes": ["It is in a supercell of 112 atoms that repeats every 12.3 Å.", "In the compound the chemical potential of O is at most its element's, and wherever it is lower, the vacancy costs less by as much.", "Only the neutral defect was calculated, though in a crystal with a gap a charged one may cost less.", "An element's sites are numbered in the order in which the structure lists them.", "The remaining notes are on the crystal's structure and ground state.", "The gap of an oxide of Zn, Cd, In or tetravalent Sn in r²SCAN is often half the real one."], "values": {"formation_energy_with_its_atom_put_in_its_element_eV": 4.14, "the_same_with_no_atom_moved_eV": 4.58, "element_as": "O₂ molecules", "change_of_net_moment_muB": 0.0}, "structure": {"cell": {"a": 6.16, "c": 9.347}, "sites": [["Na", "8b", 0.0332, 0.2442, 0.3544], ["Zn", "8b", 0.0438, 0.2453, 0.8858], ["O", "4a", 0.6769, 0.6769, 0], ["O", "8b", 0.0122, 0.7419, 0.594]], "relaxed_in": "r²SCAN", "starting_structure": "a calculated one from the Materials Project"}, "ground_state": {"method": "r²SCAN", "program": "dft", "energy_above_hull_meV_per_atom": 0, "magnetic_order": "none"}, "notes_on_the_results": {"notes": ["Of the sites that DFT relaxed, the cheapest is O2.", "Relaxing moves the nearest atoms: 3 Zn by between 0.31 Å inwards and 0.01 Å outwards; 1 Na by 0.12 Å outwards. The only distance that shortens by 0.4 Å or more, to under 3.6 Å, is Zn–Zn, from 3.24 to 2.61 Å.", "The crystal's gap in r²SCAN is 1.80 eV, and the vacancy leaves 2.0 electrons in it, about 0.8 eV above the valence band.", "A learned potential (PET-OMat) gave DFT its first guesses, and found no other low minimum by pushing the atoms around this vacancy. From the undistorted crystal, DFT reached the same energy. Also relaxed: O1, 0.02 eV higher (its largest move is Zn's 0.32 Å, its shortest new contact is Zn–Zn at 2.94 Å and its highest filled level lies about 0.5 eV above the valence band)."]}, "run_times": {"this_property": ["The learned potential PET-OMat, relaxations of a supercell with a vacancy (111 atoms, 2 defect positions): 63 s on 16 vCPUs (AMD EPYC).", "r²SCAN relaxation in a fixed cell, 5 runs (9 k-points): from 83 s (111 atoms, 6 steps) to 2.1 min (111 atoms, 5 steps) on 16 vCPUs (Intel Xeon), summing to 8.7 min.", "r²SCAN single point, 12 runs (111 atoms): from 42 s (9 k-points) to 2.8 min (9 k-points, spin-polarised) on 16 vCPUs, summing to 18 min.", "r²SCAN single point, 2 runs (28 atoms): 25 s (36 k-points) and 33 s (64 k-points) on 4 vCPUs (Intel Xeon).", "Together these used 7.4 vCPU-hours.", "Its runs, timed or not, include those on the perfect crystal, but not any shared ones behind its element's energy."]}}